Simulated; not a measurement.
{"formula": "Gd2Co3Ga9", "space_group": "Cmcm", "property": "Mössbauer parameters", "of": {"nucleus": "155Gd"}, "method": {"name": "r²SCAN", "program": "dft", "known_error": "In our tests its isomer shifts missed 17 measured ones by 0.02 mm/s on average, of a range of 0.7."}, "notes": ["The parameters are for atoms at rest. Velocities are for the γ ray of 86.5 keV. The coupling is eQVzz, for the ground level's tabulated quadrupole moment Q of +1270 mb (Stone, IAEA, INDC(NDS)-0833, 2021).", "The isomer shift is against a source in SmPd₃, from the density at the nucleus by a straight line that is fitted to the measured shifts of 17 sites. Thirteen of those sites are in closely related silicides, and none is in an oxide. In our tests on three metals, Vzz was 0.4 to 1.6 times the measured one.", "Spin–orbit coupling is left out, which can move the gradients at and beside Gd. In our tests it moved some heavy elements' by next to nothing, and Bi's in Bi₂Se₃ by over half.", "The gradients are those of the magnetic state, whose order, uneven filling of the orbitals or slight distortion can give a site a gradient or an asymmetry that the structure's symmetry forbids.", "The remaining notes are on the crystal's structure and ground state.", "r²SCAN puts the magnetic metals Cr, Fe and Co too low in energy beside many of their compounds, so one that has been made can seem unstable, most of all where that element is among its competing phases.", "r²SCAN can choose the wrong magnetic order in a metal."], "caution": "The crystal's structure or ground state is in some doubt; see the notes after the results.", "structure": {"cell": {"a": 12.628, "b": 7.325, "c": 9.415}, "sites": [["Gd", "8g", 0.1647, 0.1672, 0.25], ["Co", "4a", 0, 0, 0], ["Co", "8e", 0.3293, 0, 0], ["Ga", "4c", 0, 0.8764, 0.25], ["Ga", "8f", 0, 0.336, 0.057], ["Ga", "8g", 0.1057, 0.5589, 0.25], ["Ga", "16h", 0.1657, 0.1684, 0.5695]], "relaxed_in": "r²SCAN", "starting_structure": "a calculated one from the Materials Project"}, "values": {"sites": {"Gd": {"isomer_shift_mm_per_s": 0.55, "quadrupole_coupling_mm_per_s": 0.2, "Vzz_1e21_V_per_m2": 0.46, "asymmetry": 0.4, "Vzz_axis": "along c (towards a neighbouring Ga)"}}}, "ground_state": {"method": "r²SCAN", "program": "dft", "energy_above_hull_meV_per_atom": 1, "magnetic_order": "antiferromagnetic", "kind_of_order_is_decided_in_this_method": false}, "notes_on_the_results": {"notes": ["No hyperfine field is given, since in our tests at Eu and Gd its contact part was 3 to 8 times the whole measured field.", "The remaining notes are on the crystal's structure and ground state.", "The magnetic order is undecided, since the lowest states are too close to rank with confidence."]}, "run_times": {"this_property": ["r²SCAN single point with electric field gradients, 2 runs (56 atoms, spin-polarised): 3.6 min (72 k-points) and 8.8 min (120 k-points) on 16 vCPUs (AMD EPYC)."]}}